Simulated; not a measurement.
{"series": "Pairs of a vacancy of Cd with a defect on a site of Te in zinc-blende CdTe, at the charge -1", "what_changes": "the partner", "about": "These values are gathered from the members' own records, and the series may have further members that aren't given here. A pair of members is compared in the methods that have both. The methods disagree on it if two put it in opposite orders, each by more than any stated margin, and it's otherwise too close to tell if one is within that margin. Signs are counted likewise. A percentage is null where the mean size is within the margin. Agreement between methods doesn't show that they're right.", "quantities": [{"quantity": "the relaxation volume with the Fermi level tied to the valence band's edge, in Å³", "methods_and_checks": ["Plane-wave PAW DFT, from supercells' stresses, with each method on its own lattice. Against measurements, and as a share of their mean size, HSE06 missed the volumes of 12 dopants in Si, Ge, GaAs and diamond by 20% on average, the pressure shifts of 16 levels in Si, Ge, GaAs and InP by 19%, and the traceless dipoles of 6 defects in Si and diamond by 26%, with every clear sign right. Most of those levels' shifts are largely the band's own. No other host was checked, and so no oxide or nitride."], "members": [{"member": "Br on a site of Te", "HSE06": -24.1, "DD-r²SCAN": -26.0, "r²SCAN": -27.4}, {"member": "Cl on a site of Te", "HSE06": -28.2, "DD-r²SCAN": -30.2, "r²SCAN": -31.6}, {"member": "F on a site of Te", "HSE06": -27.2, "DD-r²SCAN": -29.2, "r²SCAN": -30.7}, {"member": "I on a site of Te", "HSE06": -18.6, "DD-r²SCAN": -20.0, "r²SCAN": -21.1}], "agreement": {"margin": 0.7, "all methods": {"on_each_member's_sign": {"agree": 4, "disagree": 0}, "on_each_pair's_order": {"agree": 6, "disagree": 0}}, "DD-r²SCAN against HSE06": {"on_each_member's_sign": {"agree": 4, "disagree": 0}, "on_each_pair's_order": {"agree": 6, "disagree": 0}, "mean_difference": -1.82, "mean_absolute_difference_as_percent_of_the_mean_size": 7.4, "mean_absolute_difference_in_changes_between_members_as_percent_of_their_mean_size": 6.0}, "r²SCAN against HSE06": {"on_each_member's_sign": {"agree": 4, "disagree": 0}, "on_each_pair's_order": {"agree": 6, "disagree": 0}, "mean_difference": -3.17, "mean_absolute_difference_as_percent_of_the_mean_size": 12.9, "mean_absolute_difference_in_changes_between_members_as_percent_of_their_mean_size": 9.7}}}]}